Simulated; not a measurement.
{"formula": "LaRuGa", "space_group": "Pnma", "property": "Bader charges", "method": {"name": "r²SCAN, with Bader's analysis of the density", "program": "our DFT code", "known_error": "In our tests on over 100 crystals, our DFT code's and VASP's mean charges of an element differed by 0.01 e in the median, and by about 0.3 e at most, in perchlorates, where our DFT code's match a calculation with all the electrons."}, "notes": ["A Bader charge is not an oxidation state: in a salt it's usually smaller, and in an alloy it also counts how the atoms share the space.", "Our own script averages the atoms' charges, and gives any maximum of the density on a bond between two like atoms of a non-metal or metalloid to those atoms.", "Electrons between the atoms, as in an electride, count as an atom's unless the density has a maximum there."], "caution": "The crystal's structure or ground state is in some doubt; see the notes after the results.", "values": {"mean_charges_e": {"La": 1.24, "Ru": -1.06, "Ga": -0.19}, "mean_basin_volumes_Å3": {"La": 21.8, "Ru": 22.2, "Ga": 17.8}}, "structure": {"cell": {"a": 7.492, "b": 4.761, "c": 6.935}, "sites": [["La", "4c", 0.039, 0.25, 0.1885], ["Ru", "4c", 0.3491, 0.25, 0.951], ["Ga", "4c", 0.1849, 0.25, 0.6179]], "relaxed_in": "r²SCAN", "starting_structure": "a calculated one from the Alexandria database"}, "ground_state": {"method": "r²SCAN", "program": "our DFT code", "energy_above_hull_meV_per_atom": 44, "magnetic_order": "none"}, "notes_on_the_results": {"notes": ["The remaining notes are on the crystal's structure and ground state.", "The crystal lies 44 meV per atom above another structure of this formula, one built by analogy with a form of LaScGa, in space group P4/nmm."]}, "run_times": {"this_property": ["Our DFT code, r²SCAN single point with Bader charges (12 atoms, 350 k-points): 66 s on 4 vCPUs (Intel Xeon)."]}}